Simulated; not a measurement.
{"formula": "TlMn2In2Cl7", "space_group": "C2/m", "property": "Bader charges", "method": {"name": "r²SCAN+U+rVV10 (U = 1.7 eV on Mn), with Bader's analysis of the density", "program": "our DFT code", "known_error": "In our tests on over 100 crystals, our DFT code's and VASP's mean charges of an element differed by 0.01 e in the median, and by about 0.3 e at most, in perchlorates, where our DFT code's match a calculation with all the electrons."}, "notes": ["A Bader charge is not an oxidation state: in a salt it's usually smaller, and in an alloy it also counts how the atoms share the space.", "Our own script averages the atoms' charges, and gives any maximum of the density on a bond between two like atoms of a non-metal or metalloid to those atoms.", "The values leave out spin–orbit coupling.", "The remaining notes are on the crystal's structure and ground state.", "In our tests on five chlorides and bromides, the gap in r²SCAN with a U was up to 1.5 eV too narrow.", "With spin–orbit coupling a gap in r²SCAN+U+rVV10 is usually too narrow, so it needn't be nearer the real one than the gap without.", "r²SCAN+U+rVV10 can choose the wrong magnetic order, or give one to a crystal that really has none."], "values": {"mean_charges_e": {"Tl": 0.8, "Mn": 1.46, "In": 0.81, "Cl": -0.76}, "mean_basin_volumes_Å3": {"Tl": 30.4, "Mn": 10.8, "In": 32.6, "Cl": 28.7}}, "structure": {"cell": {"a": 7.075, "b": 7.049, "c": 13.051, "beta": 101.67}, "sites": [["Tl", "2a", 0, 0, 0], ["Mn", "4i", 0.4229, 0, 0.8021], ["In", "4i", 0.1902, 0, 0.3687], ["Cl", "2b", 0, 0.5, 0], ["Cl", "4i", 0.3711, 0, 0.6086], ["Cl", "8j", 0.181, 0.2521, 0.8091]], "relaxed_in": "r²SCAN+U+rVV10 (U = 1.7 eV on Mn)", "starting_structure": "a calculated one from the Alexandria database"}, "ground_state": {"method": "r²SCAN+U+rVV10", "program": "our DFT code", "energy_above_hull_meV_per_atom": 30, "magnetic_order": "antiferromagnetic"}, "run_times": {"this_property": ["Our DFT code, r²SCAN+U+rVV10 single point with Bader charges (24 atoms, 72 k-points, spin-polarised): 1.8 min on 16 vCPUs (Intel Xeon)."]}}